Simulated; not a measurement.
{"title": "Si dissolved in Al", "series": ["Guests in Al, on the host's site", "Si in elemental metals, on the host's site"], "method": "Plane-wave PAW DFT in our DFT code, in a neutral periodic cell of the ideal crystal, of fixed size, at 0 K, with no zero-point energy or spin–orbit coupling. The learned potential PET-MAD-S 1.6 proposed starting structures, and gives none of the values. r²SCAN relaxed them with quicker settings: a 2×2×2 k-mesh, a smearing of 0.2 eV, coarser grids, larger cores for a host's late metals, and plane waves that fade out around 390 eV. r²SCAN's energies are single points at those structures, on a 9×9×9 mesh (interpolated from a coarser one) with that cutoff at 390 eV and a search for lower electronic and magnetic states, and are extrapolated from a smearing of 0.1 eV to none. PBEsol, RPBE and optB86b-vdW gave single points on the coarse mesh, with spin only where r²SCAN has moments and with those structures stretched to each one's own lattice, and take r²SCAN's correction for the mesh.", "definitions": "A solution energy is that of putting one guest atom in the crystal, and is positive where that costs energy. The guest comes from diamond-cubic Si. A removed host atom joins the host. A relaxation volume is by how much the defect would swell a free crystal, from the cell's pressure. The strain energy is roughly what that swelling would take off the solution energy, and hasn't been taken off. A route's highest saddle includes the making of any vacancy, and so is its activation energy in equilibrium, along its easiest direction. Routes and sites that aren't listed aren't compared, and may be lower.", "known_errors": "These solution energies haven't been checked against measurements. In metals, solutes' activation energies by vacancies were on average 6% off the measured ones, and their differences 74%. That misses our mark for the differences. In tests, a final mesh 1.6 times as dense moved 9 solution energies by 0.03 eV on average (0.9% of their size, and 0.06 eV at most). Cells of twice the size moved 15 solution energies by 0.05 eV on average (1.4% of their size, and 0.19 eV at most). VASP in our DFT code's place moved 9 solution energies by 0.01 eV on average (0.3% of their size, and 0.03 eV at most).", "host": {"name": "Al", "structure": "face-centred cubic", "space_group": "Fm-3m (225)", "r²SCAN lattice constants, Å": [3.995, 3.995, 3.995], "r²SCAN bulk modulus, GPa": 91, "supercell": "108 sites, at least 11.98 Å from their images"}, "sites": {"on the Al site": {"solution energy, eV": {"r²SCAN": 0.6, "PBEsol": 0.35, "RPBE": 0.51, "optB86b-vdW": 0.51}, "agreement": "r²SCAN, PBEsol, RPBE and optB86b-vdW put it from 0.35 to 0.60 eV, a spread of 42% of r²SCAN's value.", "in r²SCAN": {"guest's nearest atoms' distances, Å": {"Al": [2.81, 2.81, 2.81, 2.81, 2.81, 2.81, 2.81, 2.81, 2.81, 2.81, 2.81, 2.81]}, "guest's moment, μB": 0.0, "relaxation volume, Å³": -2.4, "those distances in the perfect crystal, Å": {"Al": [2.82, 2.82, 2.82, 2.82, 2.82, 2.82, 2.82, 2.82, 2.82, 2.82, 2.82, 2.82]}, "guest's distance from the site, Å": 0.0, "largest move of a host atom, Å": 0.02, "strain energy of the fixed cell, eV": 0.0, "atoms around the guest (x y z from it, Å)": "Al -1.98 0.00 1.98; Al -1.98 0.00 -1.98; Al 0.00 1.98 1.98; Al 0.00 1.98 -1.98; Al 1.98 0.00 1.98; Al 0.00 -1.99 -1.98; Al -1.99 1.98 0.00; Al 1.99 0.00 -1.98; Al 1.98 -1.99 0.00; Al 1.99 1.98 0.00; Al -1.98 -1.99 0.00; Al 0.00 -1.99 1.98"}}}, "compared": {"each route's highest saddle over the guest on its lowest site, eV": {"by vacancies": {"r²SCAN": 1.35, "PBEsol": 1.22, "RPBE": 1.03, "optB86b-vdW": 0.96}}}, "run_times": ["r²SCAN relaxation of the perfect supercell, in our DFT code (108 atoms): 19 s on 16 vCPUs (AMD EPYC).", "r²SCAN single points at the full cutoff, on the fine mesh with a search for lower electronic states, and on the coarse mesh, in our DFT code, 2 runs (108 atoms): 17 to 19 s each on one H100.", "single points in PBEsol, RPBE, optB86b-vdW, in our DFT code, 2 runs (108 atoms): 7 to 8 s each on one H100.", "relaxations of a reference crystal or molecule in each functional, in our DFT code, 4 runs (1 to 8 atoms): 5 to 22 s each on 8 vCPUs (AMD EPYC, Intel Xeon).", "a search for single sites' forms with the learned potential PET-MAD-S 1.6, which only proposes structures (108 atoms): 60 s on 4 vCPUs (AMD EPYC).", "r²SCAN relaxations of one site, in our DFT code (108 atoms): 19 s on 8 vCPUs (AMD EPYC 9755)."]}